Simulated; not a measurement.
{"material": "LuSi on GaN(000-1)", "family": "contacts to nitride semiconductors", "design": {"semiconductor": "GaN", "face": "(000-1)", "contact": "LuSi"}, "name": "LuSi on GaN(000-1)", "semiconductor": "GaN", "semiconductor_face": "(000-1)", "contact": "LuSi", "contact_structure": "CrB type", "contact_space_group": "Cmcm", "spin": "none, so any magnetic order is left out", "terminating_element": null, "segregated_element": null, "method": "Periodic cells of alternating semiconductor and contact, each with two interfaces and its own orientation of the contact, which takes the strain. The learned potential PET-MAD chose each cell's endings and arrangement. Our DFT code then relaxed all but the semiconductor's middle in r²SCAN (PAW, 480 eV). That build's own runs of the bulk crystals set its energies and levels against tables of the crystals' lattices, energies of formation and HSE06 band edges. A barrier joins r²SCAN's Fermi level to the bulk's HSE06 band edges through the electrostatic potential in that middle, with spin–orbit coupling in the valence edge. It is the named face's, and the interface energy is the mean of that face's and the opposite one's. The interface energy is against the bulk semiconductor and the strained contact, whose strain energy is the learned potential's, at the chemical potentials given, which are in the middle of any range that is left free, and against the pure element for any added atoms. That with no reservoir has each cell at the potentials that favour it least, of those that the two crystals allow. A relaxation has settled once its forces are under 0.12 eV/Å and the next step promises under 0.03 eV, or once they are under 0.35 eV/Å and two steps have gained under 0.03 eV.", "check_against_measurements": {"summary": "This method failed its comparison with measurements on such contacts. Against published electron barriers of 13 contacts on GaN and AlN, it was 1.16 eV off (root mean square), though studies of n-type and p-type layers differ by more than that among themselves. Within one study, the difference between two contacts was 1.00 eV off, which is worse than the 0.42 eV of predicting none. AlGaN₂, BN, most compounds and interface energies are unchecked. That comparison came before the search was made to favour stoichiometric faces, and a rerun of most of its cases was still worse than predicting none. The calculated gaps of GaN and AlN are 3.15 and 5.61 eV, against a measured 3.43 (Liu et al., MRS Proceedings) and 6.02 (Physical Review B 82, 075208, 2010). So these values are this method's, and aren't known to be a real contact's.", "properties": {}}, "notes": ["on this polar face the barrier is rough, as the potential's slope in the semiconductor's middle is followed in a straight line to the face", "the 4f electrons of Lu are held in the core, as for a trivalent atom", "every interface is clean and at 0 K; the search lets the outer 3 to 4 Å of each crystal mix, which for a reactive metal can take up most or all of the contact, as that may be only 11 Å thick", "the search is short and can miss the lowest arrangement, and the barriers have no image lowering or band bending", "the k-mesh is shifted to leave out the zone's centre, so states at a band's very edge aren't sampled; a negative barrier means that the Fermi level lies in the band, and its size is rough", "VASP supplied the band edges' small steps from the k-mesh to the true extrema, and the spin–orbit shift", "in choosing the cells, any more or less N than a stoichiometric face has was priced at whichever end of the semiconductor's range of chemical potentials favours it least", "the search could add or remove outer atoms, so the element that meets the contact needn't be the one that usually ends this face"], "caution": "Some of these results are doubtful; see the notes after them.", "electron_barrier_eV": 0.65, "hole_barrier_eV": 2.51, "hse06_band_gap_eV": 3.15, "interface_energy_J_per_m2": 0.37, "interface_energy_with_no_reservoir_J_per_m2": 1.21, "values_are": "means over the cells", "cells_without_a_result": 0, "barrier_standard_error_eV": 0.24, "barrier_standard_error_is": "from these cells' scatter", "chemical_potentials_against_the_elements_eV": {"Ga": -0.65, "N": -0.65, "Lu": -0.85, "Si": -0.85}, "cells": [{"contact_face": "(010)", "contact_strains_percent": [1.6, -2.6], "area_angstrom2": 61.6, "formula": "Ga56Lu29N61Si25", "electron_barrier_eV": 0.89, "hole_barrier_eV": 2.26, "interface_energy_J_per_m2": 0.47, "rough_electron_barrier_at_the_opposite_face_eV": 0.35, "depth_of_the_deepest_atom_whose_bonding_differs_from_the_bulks_angstrom": 5.2, "k_mesh": [4, 4, 1], "largest_force_eV_per_angstrom": 0.04, "relaxation_settled": true, "thickest_mixed_layer_angstrom": 1.9, "contact_atoms": 54, "contact_atoms_over_3.6_angstrom_from_the_semiconductors": 32, "structure_from_the_learned_potential": {"lattice_angstrom": [[6.377, 5.523, 0.0], [-7.971, 2.761, 0.0], [1.138, -3.187, 39.506]], "species": ["Si", "Si", "Si", "Si", "Lu", "Lu", "Lu", "Lu", "N", "N", "N", "Lu", "N", "Si", "Lu", "N", "Lu", "Lu", "Lu", "N", "N", "Ga", "N", "N", "N", "Ga", "Ga", "N", "Ga", "N", "Ga", "Ga", "Ga", "Ga", "Ga", "Ga", "Ga", "Ga", "Ga", "Ga", "N", "N", "N", "N", "N", "N", "N", "Ga", "Ga", "Ga", "Ga", "Ga", "Ga", "Ga", "N", "N", "N", "N", "N", "N", "N", "Ga", "Ga", "Ga", "Ga", "Ga", "Ga", "Ga", "N", "N", "N", "N", "N", "N", "N", "Ga", "Ga", "Ga", "Ga", "Ga", "Ga", "Ga", "N", "N", "N", "N", "N", "N", "N", "Ga", "Ga", "Ga", "Ga", "Ga", "Ga", "Ga", "N", "N", "N", "N", "N", "N", "N", "Ga", "Ga", "Ga", "Ga", "Ga", "Ga", "Ga", "N", "N", "N", "N", "N", "N", "N", "Ga", "Ga", "Ga", "Ga", "Ga", "Ga", "Ga", "N", "N", "N", "N", "N", "N", "N", "Lu", "Lu", "Lu", "Lu", "Si", "Si", "Si", "Si", "Si", "Si", "Si", "Si", "Lu", "Lu", "Lu", "Lu", "Lu", "Lu", "Lu", "Lu", "Si", "Si", "Si", "Si", "Si", "Si", "Si", "Si", "Lu", "Lu", "Lu", "Lu", "Lu", "Lu", "Lu", "Lu", "Si", "Si", "Si", "Si"], "cartesian_positions_angstrom": [[-5.096, 2.879, -14.285], [-1.06, 1.615, -14.112], [4.206, 3.742, -14.131], [0.128, 4.963, -14.146], [2.738, 6.047, -13.446], [-1.179, 7.403, -13.531], [1.7, 2.634, -13.098], [-2.874, 4.048, -13.06], [-3.599, 1.365, -11.462], [-4.569, 4.758, -11.851], [-0.825, 7.006, -11.484], [-0.026, 4.958, -10.871], [0.621, 2.81, -11.199], [3.093, 5.516, -10.475], [-5.274, 2.677, -11.171], [-2.041, 4.152, -10.612], [-1.344, 2.004, -11.081], [-2.885, 6.405, -10.999], [2.27, 2.733, -9.93], [1.922, 5.026, -9.321], [4.7, 5.697, -9.819], [-3.052, 3.913, -8.787], [-4.905, 3.498, -9.236], [-3.194, 5.671, -7.735], [-1.853, 2.682, -7.621], [0.566, 5.752, -8.097], [-1.665, 0.788, -7.962], [1.686, 2.722, -7.452], [-5.928, 3.43, -7.637], [-1.517, 8.436, -7.396], [-0.105, 3.45, -7.918], [-1.585, 6.715, -8.218], [3.101, 4.166, -7.654], [-4.826, 2.76, -5.587], [-3.156, 5.502, -5.609], [-1.674, 2.765, -5.539], [0.071, 5.528, -5.564], [0.009, 0.005, -5.461], [1.588, 2.738, -5.456], [3.201, 5.526, -5.499], [-6.409, 3.692, -4.806], [3.22, 3.657, -4.897], [-3.22, 3.697, -4.917], [-1.57, 6.416, -4.93], [-1.6, 0.935, -4.886], [-0.034, 3.672, -4.923], [1.631, 6.45, -4.86], [-6.377, 3.682, -2.917], [3.188, 3.682, -2.917], [-3.188, 3.682, -2.917], [-1.594, 6.443, -2.917], [-1.594, 0.92, -2.917], [0.0, 3.682, -2.917], [1.594, 6.443, -2.917], [-4.783, 2.761, -2.277], [-3.188, 5.522, -2.277], [-1.594, 2.761, -2.277], [0.0, 5.522, -2.277], [0.0, 0.0, -2.277], [1.594, 2.761, -2.277], [3.188, 5.522, -2.277], [-4.783, 2.761, -0.32], [-3.188, 5.522, -0.32], [-1.594, 2.761, -0.32], [0.0, 5.522, -0.32], [0.0, 0.0, -0.32], [1.594, 2.761, -0.32], [3.188, 5.522, -0.32], [-6.377, 3.682, 0.32], [3.188, 3.682, 0.32], [-3.188, 3.682, 0.32], [-1.594, 6.443, 0.32], [-1.594, 0.92, 0.32], [0.0, 3.682, 0.32], [1.594, 6.443, 0.32], [-6.377, 3.682, 2.277], [3.188, 3.682, 2.277], [-3.188, 3.682, 2.277], [-1.594, 6.443, 2.277], [-1.594, 0.92, 2.277], [0.0, 3.682, 2.277], [1.594, 6.443, 2.277], [-4.783, 2.761, 2.917], [-3.188, 5.522, 2.917], [-1.594, 2.761, 2.917], [0.0, 5.522, 2.917], [0.0, 0.0, 2.917], [1.594, 2.761, 2.917], [3.188, 5.522, 2.917], [-4.786, 2.763, 4.866], [-3.19, 5.53, 4.865], [-1.592, 2.757, 4.864], [-0.003, 5.521, 4.864], [0.002, 0.01, 4.863], [1.599, 2.768, 4.864], [3.193, 5.522, 4.864], [-6.378, 3.692, 5.514], [3.189, 3.688, 5.526], [-3.186, 3.684, 5.495], [-1.595, 6.454, 5.503], [-1.594, 0.918, 5.524], [-0.001, 3.677, 5.511], [1.595, 6.436, 5.501], [-3.189, 3.684, 7.429], [1.593, 6.424, 7.438], [-1.598, 6.472, 7.441], [0.002, 3.665, 7.454], [-6.379, 3.713, 7.46], [-1.587, 0.91, 7.473], [3.191, 3.694, 7.478], [-4.789, 2.748, 8.038], [-3.173, 5.521, 8.083], [-0.025, 5.513, 8.063], [-1.607, 2.754, 8.096], [-7.952, 2.779, 8.138], [3.19, 5.537, 8.144], [1.601, 2.789, 8.146], [-4.81, 2.686, 9.942], [-0.101, 5.475, 9.97], [-3.144, 5.489, 10.01], [-1.681, 2.755, 10.014], [3.149, 5.569, 10.095], [-7.858, 2.828, 10.097], [1.64, 2.838, 10.118], [-3.27, 3.649, 10.693], [1.485, 6.397, 10.685], [3.31, 3.712, 10.774], [-6.255, 3.757, 10.751], [-1.602, 6.496, 10.795], [-0.059, 3.662, 10.76], [-1.526, 0.922, 10.852], [4.749, 4.576, 12.351], [-4.691, 4.009, 12.453], [-0.597, 2.472, 12.626], [0.544, 5.987, 12.675], [-2.058, 4.892, 13.689], [-3.259, 1.488, 13.686], [1.932, 3.559, 13.698], [-7.197, 2.855, 13.719], [-1.479, 6.647, 15.197], [-2.68, 3.205, 15.225], [1.285, 1.845, 15.221], [2.477, 5.301, 15.213], [-4.072, 5.638, 15.732], [-1.292, 0.779, 15.763], [-5.261, 2.194, 15.773], [-0.091, 4.241, 15.795], [1.304, 1.825, 18.055], [-2.683, 3.209, 18.055], [2.501, 5.28, 18.05], [-1.486, 6.662, 18.048], [-0.092, 4.243, 18.682], [-4.076, 5.624, 18.667], [-5.272, 2.171, 18.68], [-1.288, 0.792, 18.678], [-0.691, 2.516, 20.292], [-4.673, 3.896, 20.288], [0.509, 5.968, 20.288], [4.49, 4.586, 20.287], [-2.082, 4.937, 20.932], [1.901, 3.547, 20.918], [-7.266, 2.86, 20.945], [-3.278, 1.48, 20.95], [-0.712, 2.492, 23.17], [-4.664, 3.876, 23.165], [0.516, 5.994, 23.151], [4.484, 4.612, 23.165], [-2.069, 4.97, 23.781], [1.887, 3.488, 23.739], [-7.266, 2.855, 23.791], [-3.275, 1.502, 23.834]]}, "structure_relaxed_in_r2scan": {"lattice_angstrom": [[6.377, 5.523, 0.0], [-7.971, 2.761, 0.0], [1.119, -3.159, 39.559]], "species": ["Si", "Si", "Si", "Si", "Lu", "Lu", "Lu", "Lu", "N", "N", "N", "Lu", "N", "Si", "Lu", "N", "Lu", "Lu", "Lu", "N", "N", "Ga", "N", "N", "N", "Ga", "Ga", "N", "Ga", "N", "Ga", "Ga", "Ga", "Ga", "Ga", "Ga", "Ga", "Ga", "Ga", "Ga", "N", "N", "N", "N", "N", "N", "N", "Ga", "Ga", "Ga", "Ga", "Ga", "Ga", "Ga", "N", "N", "N", "N", "N", "N", "N", "Ga", "Ga", "Ga", "Ga", "Ga", "Ga", "Ga", "N", "N", "N", "N", "N", "N", "N", "Ga", "Ga", "Ga", "Ga", "Ga", "Ga", "Ga", "N", "N", "N", "N", "N", "N", "N", "Ga", "Ga", "Ga", "Ga", "Ga", "Ga", "Ga", "N", "N", "N", "N", "N", "N", "N", "Ga", "Ga", "Ga", "Ga", "Ga", "Ga", "Ga", "N", "N", "N", "N", "N", "N", "N", "Ga", "Ga", "Ga", "Ga", "Ga", "Ga", "Ga", "N", "N", "N", "N", "N", "N", "N", "Lu", "Lu", "Lu", "Lu", "Si", "Si", "Si", "Si", "Si", "Si", "Si", "Si", "Lu", "Lu", "Lu", "Lu", "Lu", "Lu", "Lu", "Lu", "Si", "Si", "Si", "Si", "Si", "Si", "Si", "Si", "Lu", "Lu", "Lu", "Lu", "Lu", "Lu", "Lu", "Lu", "Si", "Si", "Si", "Si"], "cartesian_positions_angstrom": [[-5.081, 2.844, -14.259], [-1.059, 1.591, -14.089], [4.189, 3.711, -14.122], [0.126, 4.943, -14.129], [2.742, 6.03, -13.451], [-1.172, 7.369, -13.536], [1.651, 2.584, -13.125], [-2.872, 4.033, -13.022], [-3.57, 1.338, -11.452], [-4.59, 4.731, -11.859], [-0.825, 6.952, -11.49], [-0.018, 4.921, -10.821], [0.611, 2.819, -11.208], [3.117, 5.469, -10.479], [-5.266, 2.635, -11.187], [-2.044, 4.146, -10.61], [-1.344, 1.985, -11.075], [-2.84, 6.382, -10.985], [2.288, 2.726, -9.998], [1.976, 5.026, -9.267], [4.734, 5.67, -9.803], [-3.044, 3.897, -8.825], [-4.893, 3.494, -9.258], [-3.182, 5.686, -7.737], [-1.843, 2.664, -7.597], [0.595, 5.725, -8.047], [-1.558, 0.812, -8.019], [1.694, 2.715, -7.447], [-5.868, 3.451, -7.646], [-1.469, 8.432, -7.382], [-0.095, 3.428, -8.017], [-1.558, 6.702, -8.186], [3.096, 4.162, -7.654], [-4.82, 2.763, -5.587], [-3.166, 5.504, -5.613], [-1.671, 2.761, -5.553], [0.074, 5.534, -5.557], [0.019, 0.01, -5.457], [1.579, 2.733, -5.472], [3.207, 5.518, -5.508], [-6.404, 3.695, -4.792], [3.21, 3.651, -4.882], [-3.214, 3.698, -4.906], [-1.578, 6.42, -4.918], [-1.599, 0.931, -4.878], [-0.035, 3.673, -4.913], [1.64, 6.454, -4.853], [-6.377, 3.682, -2.917], [3.188, 3.682, -2.917], [-3.188, 3.682, -2.917], [-1.594, 6.443, -2.917], [-1.594, 0.92, -2.917], [0.0, 3.682, -2.917], [1.594, 6.443, -2.917], [-4.783, 2.761, -2.277], [-3.188, 5.522, -2.277], [-1.594, 2.761, -2.277], [0.0, 5.522, -2.277], [0.0, 0.0, -2.277], [1.594, 2.761, -2.277], [3.188, 5.522, -2.277], [-4.783, 2.761, -0.32], [-3.188, 5.522, -0.32], [-1.594, 2.761, -0.32], [0.0, 5.522, -0.32], [0.0, 0.0, -0.32], [1.594, 2.761, -0.32], [3.188, 5.522, -0.32], [-6.377, 3.682, 0.32], [3.188, 3.682, 0.32], [-3.188, 3.682, 0.32], [-1.594, 6.443, 0.32], [-1.594, 0.92, 0.32], [0.0, 3.682, 0.32], [1.594, 6.443, 0.32], [-6.377, 3.682, 2.277], [3.188, 3.682, 2.277], [-3.188, 3.682, 2.277], [-1.594, 6.443, 2.277], [-1.594, 0.92, 2.277], [0.0, 3.682, 2.277], [1.594, 6.443, 2.277], [-4.783, 2.761, 2.917], [-3.188, 5.522, 2.917], [-1.594, 2.761, 2.917], [0.0, 5.522, 2.917], [0.0, 0.0, 2.917], [1.594, 2.761, 2.917], [3.188, 5.522, 2.917], [-4.786, 2.761, 4.875], [-3.19, 5.529, 4.873], [-1.593, 2.756, 4.871], [-0.004, 5.519, 4.872], [0.002, 0.009, 4.871], [1.599, 2.767, 4.873], [3.193, 5.52, 4.872], [-6.377, 3.693, 5.51], [3.19, 3.687, 5.523], [-3.186, 3.683, 5.492], [-1.593, 6.454, 5.498], [-1.594, 0.918, 5.52], [-0.001, 3.676, 5.508], [1.595, 6.435, 5.496], [-3.187, 3.683, 7.44], [1.593, 6.422, 7.445], [-1.598, 6.471, 7.45], [0.002, 3.663, 7.463], [-6.379, 3.713, 7.472], [-1.586, 0.91, 7.482], [3.192, 3.693, 7.491], [-4.788, 2.746, 8.026], [-3.172, 5.521, 8.074], [-0.023, 5.51, 8.055], [-1.604, 2.754, 8.097], [-7.952, 2.778, 8.129], [3.192, 5.538, 8.136], [1.602, 2.789, 8.14], [-4.809, 2.685, 9.948], [-0.101, 5.473, 9.977], [-3.141, 5.487, 10.028], [-1.679, 2.754, 10.035], [3.158, 5.569, 10.109], [-7.861, 2.818, 10.117], [1.64, 2.832, 10.143], [-3.276, 3.646, 10.676], [1.484, 6.393, 10.677], [3.312, 3.711, 10.763], [-6.251, 3.747, 10.734], [-1.599, 6.489, 10.78], [-0.06, 3.662, 10.767], [-1.525, 0.919, 10.844], [4.714, 4.567, 12.378], [-4.685, 3.975, 12.474], [-0.601, 2.458, 12.636], [0.539, 5.962, 12.669], [-2.069, 4.884, 13.696], [-3.256, 1.472, 13.691], [1.94, 3.533, 13.708], [-7.198, 2.842, 13.721], [-1.481, 6.641, 15.241], [-2.682, 3.193, 15.268], [1.301, 1.825, 15.267], [2.494, 5.282, 15.253], [-4.067, 5.617, 15.794], [-1.286, 0.776, 15.815], [-5.262, 2.164, 15.824], [-0.088, 4.232, 15.818], [1.3, 1.807, 18.116], [-2.686, 3.186, 18.118], [2.492, 5.266, 18.105], [-1.489, 6.646, 18.108], [-0.095, 4.23, 18.709], [-4.079, 5.609, 18.712], [-5.273, 2.156, 18.72], [-1.294, 0.778, 18.717], [-0.698, 2.503, 20.338], [-4.675, 3.88, 20.348], [0.507, 5.954, 20.334], [4.483, 4.574, 20.339], [-2.084, 4.932, 20.96], [1.892, 3.529, 20.938], [-7.267, 2.847, 20.978], [-3.283, 1.465, 20.99], [-0.716, 2.484, 23.226], [-4.679, 3.867, 23.237], [0.499, 5.988, 23.206], [4.485, 4.606, 23.222], [-2.08, 4.948, 23.811], [1.885, 3.494, 23.783], [-7.269, 2.85, 23.836], [-3.282, 1.489, 23.89]]}}, {"contact_face": "(111)", "contact_strains_percent": [5.3, -1.5], "area_angstrom2": 61.6, "formula": "Ga56Lu20N63Si18", "electron_barrier_eV": 0.4, "hole_barrier_eV": 2.75, "interface_energy_J_per_m2": 0.26, "rough_electron_barrier_at_the_opposite_face_eV": 1.4, "depth_of_the_deepest_atom_whose_bonding_differs_from_the_bulks_angstrom": 5.2, "k_mesh": [6, 2, 1], "largest_force_eV_per_angstrom": 0.116, "relaxation_settled": true, "thickest_mixed_layer_angstrom": 1.4, "contact_atoms": 38, "contact_atoms_over_3.6_angstrom_from_the_semiconductors": 19, "structure_from_the_learned_potential": {"lattice_angstrom": [[4.783, 2.761, 0.0], [-7.971, 8.284, 0.0], [1.996, -5.126, 34.768]], "species": ["Lu", "Lu", "Si", "Si", "N", "Lu", "Si", "N", "Lu", "Si", "N", "Lu", "Lu", "N", "N", "N", "N", "Si", "N", "N", "N", "Ga", "Ga", "N", "Ga", "Ga", "Ga", "Ga", "N", "N", "N", "Ga", "Ga", "Ga", "Ga", "Ga", "Ga", "Ga", "Ga", "N", "N", "N", "N", "N", "N", "N", "Ga", "Ga", "Ga", "Ga", "Ga", "Ga", "Ga", "N", "N", "N", "N", "N", "N", "N", "Ga", "Ga", "Ga", "Ga", "Ga", "Ga", "Ga", "N", "N", "N", "N", "N", "N", "N", "Ga", "Ga", "Ga", "Ga", "Ga", "Ga", "Ga", "N", "N", "N", "N", "N", "N", "N", "Ga", "Ga", "Ga", "Ga", "Ga", "Ga", "Ga", "N", "N", "N", "N", "N", "N", "N", "Ga", "Ga", "Ga", "Ga", "Ga", "Ga", "Ga", "N", "N", "N", "N", "N", "N", "N", "Ga", "Ga", "Ga", "Ga", "Ga", "Ga", "Ga", "N", "N", "N", "N", "N", "N", "N", "Lu", "Si", "Lu", "Lu", "Lu", "Si", "Si", "Si", "Si", "Lu", "Lu", "Lu", "Lu", "Si", "Si", "Si", "Si", "Lu", "Lu", "Lu", "Lu", "Si", "Si", "Si", "Si", "Lu", "Lu"], "cartesian_positions_angstrom": [[1.318, 1.355, -13.786], [-2.544, 5.4, -13.681], [3.385, 3.286, -13.694], [-0.474, 7.299, -13.637], [-2.966, 8.959, -11.767], [-1.512, 2.357, -11.516], [-1.803, 7.708, -11.742], [1.517, 1.135, -11.622], [-4.791, 7.75, -11.505], [1.594, 2.752, -11.05], [-2.622, 6.186, -11.439], [-7.72, 7.981, -10.533], [-0.301, 5.398, -10.692], [-5.292, 5.201, -10.63], [-3.07, 3.475, -10.516], [0.121, 3.231, -10.261], [3.002, 3.285, -10.186], [-3.545, 5.113, -10.498], [-5.711, 7.796, -9.459], [-3.228, 10.975, -7.555], [-3.481, 5.448, -8.796], [-5.371, 6.053, -8.767], [3.068, 3.541, -8.227], [-0.23, 5.393, -8.192], [-0.057, 3.434, -8.305], [-3.298, 3.492, -8.396], [-6.165, 8.916, -7.926], [-3.516, 9.036, -7.57], [-1.728, 2.66, -7.623], [1.531, 2.579, -7.54], [-1.832, 8.087, -7.517], [-2.054, 6.1, -7.65], [-4.813, 8.268, -5.499], [-3.114, 5.529, -5.593], [-1.545, 8.284, -5.509], [-1.641, 2.741, -5.612], [0.0, 5.515, -5.34], [-0.035, 0.023, -5.501], [1.574, 2.734, -5.565], [-6.406, 9.203, -4.883], [-4.746, 6.435, -4.906], [-3.175, 9.209, -4.906], [-3.182, 3.67, -4.911], [-1.531, 6.48, -4.816], [3.149, 3.682, -4.922], [-0.034, 3.656, -4.968], [-6.377, 9.204, -2.917], [-4.783, 6.443, -2.917], [-3.188, 9.204, -2.917], [-3.188, 3.682, -2.917], [-1.594, 6.443, -2.917], [3.188, 3.682, -2.917], [0.0, 3.682, -2.917], [-4.783, 8.284, -2.277], [-3.188, 5.522, -2.277], [-1.594, 8.284, -2.277], [-1.594, 2.761, -2.277], [0.0, 5.522, -2.277], [0.0, 0.0, -2.277], [1.594, 2.761, -2.277], [-4.783, 8.284, -0.32], [-3.188, 5.522, -0.32], [-1.594, 8.284, -0.32], [-1.594, 2.761, -0.32], [0.0, 5.522, -0.32], [0.0, 0.0, -0.32], [1.594, 2.761, -0.32], [-6.377, 9.204, 0.32], [-4.783, 6.443, 0.32], [-3.188, 9.204, 0.32], [-3.188, 3.682, 0.32], [-1.594, 6.443, 0.32], [3.188, 3.682, 0.32], [0.0, 3.682, 0.32], [-6.377, 9.204, 2.277], [-4.783, 6.443, 2.277], [-3.188, 9.204, 2.277], [-3.188, 3.682, 2.277], [-1.594, 6.443, 2.277], [3.188, 3.682, 2.277], [0.0, 3.682, 2.277], [-4.783, 8.284, 2.917], [-3.188, 5.522, 2.917], [-1.594, 8.284, 2.917], [-1.594, 2.761, 2.917], [0.0, 5.522, 2.917], [0.0, 0.0, 2.917], [1.594, 2.761, 2.917], [-4.782, 8.281, 4.858], [-3.181, 5.522, 4.867], [-1.59, 8.286, 4.854], [-1.599, 2.766, 4.865], [0.007, 5.526, 4.872], [-0.006, 0.005, 4.864], [1.591, 2.769, 4.863], [-6.375, 9.207, 5.495], [-4.781, 6.438, 5.51], [-3.185, 9.2, 5.5], [-3.187, 3.688, 5.532], [-1.59, 6.453, 5.515], [3.183, 3.688, 5.517], [-0.007, 3.682, 5.515], [1.59, 0.926, 7.426], [-3.177, 9.192, 7.429], [-4.769, 6.434, 7.446], [-1.58, 6.468, 7.453], [-0.029, 3.671, 7.46], [3.166, 3.704, 7.465], [-3.174, 3.689, 7.488], [-3.193, 11.033, 8.045], [-4.786, 8.276, 8.07], [-0.01, 5.52, 8.094], [1.575, 2.754, 8.094], [-3.162, 5.555, 8.114], [-1.58, 8.308, 8.15], [-1.604, 2.764, 8.167], [-3.23, 10.98, 9.942], [-4.78, 8.245, 9.978], [0.008, 5.487, 10.01], [1.56, 2.784, 10.022], [-3.07, 5.584, 10.045], [-1.588, 8.37, 10.094], [-1.641, 2.775, 10.168], [-6.406, 9.155, 10.614], [3.187, 3.633, 10.656], [-3.256, 3.756, 10.683], [-3.264, 9.18, 10.755], [-0.005, 3.685, 10.776], [-1.52, 6.54, 10.848], [-4.672, 6.448, 10.863], [0.1, 7.249, 12.268], [-6.289, 9.197, 12.403], [3.696, 2.975, 12.68], [-3.6, 7.829, 12.697], [0.228, 3.564, 13.005], [-6.424, 7.016, 13.4], [-2.43, 2.731, 13.507], [0.535, 5.872, 14.941], [-3.339, 9.991, 15.068], [-2.144, 5.042, 15.202], [-6.09, 9.276, 15.203], [3.174, 4.254, 15.854], [-0.768, 8.422, 15.659], [-3.51, 7.65, 15.826], [0.423, 3.513, 15.975], [-5.23, 8.012, 17.628], [-1.276, 3.861, 17.687], [0.765, 5.861, 17.844], [-3.19, 9.997, 17.871], [1.309, 2.295, 18.385], [-2.692, 6.432, 18.313], [-5.443, 5.685, 18.482], [-1.424, 1.533, 18.651], [-2.411, 8.754, 20.344], [1.704, 4.741, 20.391], [-1.025, 3.964, 20.591], [-5.131, 7.959, 20.494]]}, "structure_relaxed_in_r2scan": {"lattice_angstrom": [[4.783, 2.761, 0.0], [-7.971, 8.284, 0.0], [2.074, -5.149, 34.789]], "species": ["Lu", "Lu", "Si", "Si", "N", "Lu", "Si", "N", "Lu", "Si", "N", "Lu", "Lu", "N", "N", "N", "N", "Si", "N", "N", "N", "Ga", "Ga", "N", "Ga", "Ga", "Ga", "Ga", "N", "N", "N", "Ga", "Ga", "Ga", "Ga", "Ga", "Ga", "Ga", "Ga", "N", "N", "N", "N", "N", "N", "N", "Ga", "Ga", "Ga", "Ga", "Ga", "Ga", "Ga", "N", "N", "N", "N", "N", "N", "N", "Ga", "Ga", "Ga", "Ga", "Ga", "Ga", "Ga", "N", "N", "N", "N", "N", "N", "N", "Ga", "Ga", "Ga", "Ga", "Ga", "Ga", "Ga", "N", "N", "N", "N", "N", "N", "N", "Ga", "Ga", "Ga", "Ga", "Ga", "Ga", "Ga", "N", "N", "N", "N", "N", "N", "N", "Ga", "Ga", "Ga", "Ga", "Ga", "Ga", "Ga", "N", "N", "N", "N", "N", "N", "N", "Ga", "Ga", "Ga", "Ga", "Ga", "Ga", "Ga", "N", "N", "N", "N", "N", "N", "N", "Lu", "Si", "Lu", "Lu", "Lu", "Si", "Si", "Si", "Si", "Lu", "Lu", "Lu", "Lu", "Si", "Si", "Si", "Si", "Lu", "Lu", "Lu", "Lu", "Si", "Si", "Si", "Si", "Lu", "Lu"], "cartesian_positions_angstrom": [[1.452, 1.473, -13.634], [-2.522, 5.513, -13.67], [3.539, 3.385, -13.653], [-0.369, 7.282, -13.655], [-2.828, 9.006, -11.879], [-1.412, 2.433, -11.353], [-1.684, 7.755, -11.75], [1.669, 1.241, -11.478], [-4.651, 7.941, -11.064], [1.666, 2.847, -10.875], [-2.46, 6.184, -11.433], [-7.726, 7.972, -10.573], [-0.104, 5.461, -11.01], [-5.176, 5.235, -10.626], [-3.001, 3.502, -10.397], [0.186, 3.433, -10.171], [3.087, 3.432, -10.104], [-3.427, 5.155, -10.455], [-5.935, 7.693, -9.353], [-3.224, 10.992, -7.437], [-3.409, 5.53, -8.775], [-5.333, 6.018, -8.702], [3.145, 3.564, -8.112], [-0.094, 5.432, -7.633], [0.004, 3.513, -8.178], [-3.258, 3.543, -8.293], [-6.143, 8.852, -7.793], [-3.374, 9.092, -8.183], [-1.671, 2.704, -7.564], [1.583, 2.588, -7.507], [-1.784, 8.085, -7.449], [-2.04, 6.157, -7.553], [-4.804, 8.287, -5.6], [-3.136, 5.528, -5.523], [-1.579, 8.293, -5.492], [-1.625, 2.749, -5.55], [0.006, 5.513, -5.53], [-0.04, -0.024, -5.489], [1.57, 2.719, -5.524], [-6.413, 9.19, -4.844], [-4.766, 6.455, -4.889], [-3.203, 9.184, -4.87], [-3.191, 3.661, -4.88], [-1.518, 6.471, -4.802], [3.149, 3.676, -4.885], [-0.022, 3.666, -4.916], [-6.377, 9.204, -2.917], [-4.783, 6.443, -2.917], [-3.188, 9.204, -2.917], [-3.188, 3.682, -2.917], [-1.594, 6.443, -2.917], [3.188, 3.682, -2.917], [0.0, 3.682, -2.917], [-4.783, 8.284, -2.277], [-3.188, 5.522, -2.277], [-1.594, 8.284, -2.277], [-1.594, 2.761, -2.277], [0.0, 5.522, -2.277], [0.0, 0.0, -2.277], [1.594, 2.761, -2.277], [-4.783, 8.284, -0.32], [-3.188, 5.522, -0.32], [-1.594, 8.284, -0.32], [-1.594, 2.761, -0.32], [0.0, 5.522, -0.32], [0.0, 0.0, -0.32], [1.594, 2.761, -0.32], [-6.377, 9.204, 0.32], [-4.783, 6.443, 0.32], [-3.188, 9.204, 0.32], [-3.188, 3.682, 0.32], [-1.594, 6.443, 0.32], [3.188, 3.682, 0.32], [0.0, 3.682, 0.32], [-6.377, 9.204, 2.277], [-4.783, 6.443, 2.277], [-3.188, 9.204, 2.277], [-3.188, 3.682, 2.277], [-1.594, 6.443, 2.277], [3.188, 3.682, 2.277], [0.0, 3.682, 2.277], [-4.783, 8.284, 2.917], [-3.188, 5.522, 2.917], [-1.594, 8.284, 2.917], [-1.594, 2.761, 2.917], [0.0, 5.522, 2.917], [0.0, 0.0, 2.917], [1.594, 2.761, 2.917], [-4.785, 8.277, 4.86], [-3.184, 5.515, 4.866], [-1.593, 8.28, 4.853], [-1.602, 2.76, 4.866], [0.004, 5.521, 4.871], [-0.009, -0.001, 4.864], [1.588, 2.762, 4.864], [-6.38, 9.2, 5.497], [-4.782, 6.433, 5.501], [-3.187, 9.195, 5.499], [-3.189, 3.682, 5.532], [-1.592, 6.448, 5.51], [3.181, 3.682, 5.517], [-0.009, 3.677, 5.512], [1.579, 0.914, 7.434], [-3.183, 9.186, 7.436], [-4.772, 6.424, 7.439], [-1.584, 6.457, 7.452], [-0.032, 3.662, 7.46], [3.166, 3.691, 7.471], [-3.18, 3.681, 7.495], [-3.2, 11.021, 8.059], [-4.792, 8.263, 8.054], [-0.014, 5.509, 8.089], [1.571, 2.746, 8.089], [-3.167, 5.549, 8.106], [-1.58, 8.298, 8.136], [-1.607, 2.753, 8.159], [-3.243, 10.961, 9.978], [-4.787, 8.225, 9.969], [-0.0, 5.475, 10.019], [1.55, 2.769, 10.03], [-3.075, 5.578, 10.054], [-1.593, 8.345, 10.097], [-1.652, 2.761, 10.172], [-6.406, 9.137, 10.599], [3.174, 3.623, 10.67], [-3.268, 3.749, 10.664], [-3.273, 9.143, 10.727], [-0.014, 3.669, 10.776], [-1.52, 6.52, 10.84], [-4.677, 6.435, 10.864], [0.088, 7.251, 12.263], [-6.348, 9.218, 12.408], [3.619, 3.032, 12.732], [-3.689, 7.878, 12.703], [0.18, 3.569, 13.011], [-6.502, 7.047, 13.411], [-2.507, 2.805, 13.486], [0.493, 5.906, 15.003], [-3.382, 10.071, 15.114], [-2.182, 5.04, 15.263], [-6.115, 9.319, 15.229], [3.149, 4.304, 15.874], [-0.798, 8.47, 15.707], [-3.527, 7.666, 15.825], [0.417, 3.536, 15.973], [-5.187, 8.071, 17.664], [-1.228, 3.91, 17.742], [0.823, 5.879, 17.926], [-3.128, 10.008, 17.922], [1.389, 2.367, 18.403], [-2.642, 6.489, 18.362], [-5.386, 5.743, 18.572], [-1.362, 1.604, 18.673], [-2.233, 8.862, 20.471], [1.836, 4.729, 20.498], [-0.908, 3.987, 20.692], [-4.921, 8.012, 20.478]]}}], "notes_on_the_results": {"notes": ["in cells 1 and 2 the two interfaces together hold much more N than the semiconductor's formula gives, as the search could add and remove atoms; a real contact with less N to draw on could have another barrier", "in 1 of its 2 cells the two crystals have mixed, so the interface isn't abrupt: the barrier there is that of the mixed layer found, and not of the contact's own crystal and face, and the interface energy includes the heat of that reaction, as far as this thin cell and short search let it go", "the search could add or remove atoms at the chemical potentials given, as if from a reservoir, and the interface energy includes what that gained; had the two crystals been their only source, with pure elements left over, the same cells would give 1.21 J/m², or less if those elements reacted in turn", "the bulk lattices, and any relaxation that isn't's, with its printed forces, are from older builds, which hold a lanthanide's 4f shell in the core by other PAW files: pslibrary's, with an added f projector"]}, "run_times": ["structure search with the learned potential PET-MAD, 4 runs (108 to 171 atoms): 542 to 929 s each on 16 vCPUs (AMD EPYC).", "r²SCAN relaxation in our DFT code, 2 runs (157 to 171 atoms): 812 to 936 s each on 16 vCPUs (AMD EPYC, Intel Xeon).", "r²SCAN single point of a contact's cell in our DFT code (171 atoms): 84 s on 32 vCPUs (AMD EPYC).", "r²SCAN single point of the bulk semiconductor in our DFT code (4 atoms): 3 s on 16 vCPUs (AMD EPYC).", "r²SCAN single points of the bulk references in our DFT code, 3 runs (2 to 4 atoms): 4 to 13 s each on 8 vCPUs (AMD EPYC, Intel Xeon).", "r²SCAN single points of the bulk references in our DFT code, 3 runs (2 to 4 atoms): 4 to 7 s each on 16 vCPUs (AMD EPYC).", "r²SCAN single point of a contact's cell in our DFT code (157 atoms): 70 s on 16 vCPUs (AMD EPYC)."]}